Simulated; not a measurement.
{"material": "8 layers of BN, stacked as Ab Bc Ca Ab Bc Ca Ab Bc", "series": ["8 layers of BN: the stacking changes", "BN in rhombohedral (ABC) stacking: the number of layers changes"], "method": "Plane-wave PAW DFT in VASP, with static nuclei and a dipole correction, for a free-standing stack. It's relaxed in r²SCAN+rVV10 at 550 eV and 15×15 k-points, and again in each of rev-vdW-DF2, optB86b-vdW and LDA, on that method's own lattice. The lattice is the lone layer's. HSE06-D3(BJ) gives single points on the r²SCAN+rVV10 structures, at 450 eV and 9×9 k-points. Levels are generalised Kohn–Sham ones, on the mesh and the lines of symmetry, or for HSE06 on its mesh and at the main method's edges and valleys. Spin–orbit coupling is left out unless it's named, and starts with spin were tried in r²SCAN+rVV10. Each layer's type of structure is assumed, and it may never have been made in that form. The stacking is chosen, and keeps its threefold symmetry. It needn't be the lowest. The FFT grids are set by hand, so that compared runs share them, and VASP warns wherever one is under its accurate size.", "definitions": "A stacking's letters are its planes' sites from the bottom, with capitals for the anions and a space between layers. Two layers are parallel if the sites run the same way from the first plane of each to its second. The binding energy is against the layers alone on the same lattice, per area of one interface, and a spacing is between the facing planes of atoms. The potential's step is the electrostatic potential in the vacuum above less that below, and so is positive where the dipole points up. An electron's vacuum level is that much higher below than above. The polarisation is the dipole per area, which is ε₀ times the step. The moved electrons are those that cross the middle of a gap as the layers are put together.", "known_errors": ["Against measurements, r²SCAN+rVV10's mean absolute error, as a share of their mean, is 16% for the steps of BN's and four dichalcogenides' parallel stacks of 2 to 6 layers (chiefly Wang et al., arXiv:2108.07659, and Cao et al., arXiv:2407.20303; 14 values, mostly too low; 18% in changes between like cases, with 13 of 16 the right way; mark met); 0.3% for hexagonal layers' lattice constants, against their bulk crystals' (11 values, mostly too high; 2.2% in changes between like cases, with 53 of 53 the right way; mark met); 1.6% for the distances between layers' middles, against their bulk crystals' (13 values, mostly too high; 3.4% in changes between like cases, with 67 of 67 the right way; mark met). The marks are our own, and were set beforehand.", "r²SCAN+rVV10's steps are 10% off measured ones in bilayers and 20% in thicker stacks, for BN and dichalcogenides. It puts MoS₂'s above those of WS₂, MoSe₂ and WSe₂, where the one study of all four puts it lowest.", "The LDA has no long-range dispersion. Its binding energies in an early sample of bilayers differ from r²SCAN+rVV10's by 34% (144 cases, mostly below, and 50% at worst).", "Band edges and gaps weren't checked against measurements. These methods' gaps, HSE06's included, are usually under a free layer's quasiparticle gap."], "layers": [{"layer": "BN", "structure": "a flat honeycomb", "r²SCAN+rVV10": {"own_lattice_constant_A": 2.498, "strain_percent": 0.0, "size_of_its_own_step_V": 0.0}}], "each_layer_against_the_one_below": ["parallel", "parallel", "parallel", "parallel", "parallel", "parallel", "parallel"], "lattice_constant_A": {"r²SCAN+rVV10": 2.498, "rev-vdW-DF2": 2.509, "optB86b-vdW": 2.51, "LDA": 2.489}, "binding_energy_meV_per_A2": {"r²SCAN+rVV10": 21.9, "LDA": 10.26}, "spacings_from_the_bottom_A": {"r²SCAN+rVV10": [3.277, 3.263, 3.26, 3.259, 3.26, 3.263, 3.277], "rev-vdW-DF2": [3.272, 3.261, 3.259, 3.259, 3.259, 3.261, 3.272], "optB86b-vdW": [3.258, 3.249, 3.248, 3.248, 3.248, 3.249, 3.258], "LDA": [3.228, 3.233, 3.233, 3.233, 3.233, 3.233, 3.228]}, "potential's_step_mV": {"r²SCAN+rVV10": 866.2, "rev-vdW-DF2": 984.8, "optB86b-vdW": 1017.5, "LDA": 1037.0, "HSE06-D3(BJ)": 820.8}, "methods_agree_on_its_sign": "yes", "polarisation_pC_per_m": {"r²SCAN+rVV10": 7.669, "rev-vdW-DF2": 8.72, "optB86b-vdW": 9.009, "LDA": 9.182, "HSE06-D3(BJ)": 7.268}, "rise_of_the_mean_potential_at_the_atoms_from_each_layer_to_the_next_mV": {"r²SCAN+rVV10": [143.5, 127.0, 126.2, 125.8, 125.2, 122.2, 93.8], "rev-vdW-DF2": [163.1, 143.4, 142.4, 142.2, 141.9, 140.0, 108.0], "rev-vdW-DF2 with spin–orbit coupling": [163.1, 143.4, 142.4, 142.2, 141.9, 140.0, 108.0], "optB86b-vdW": [163.3, 147.6, 146.7, 146.6, 146.4, 145.0, 118.0], "LDA": [163.2, 147.8, 147.8, 147.8, 147.7, 147.6, 131.2], "HSE06": [133.2, 120.0, 119.9, 119.7, 118.0, 115.9, 92.1]}, "electrons_moved_up_across_each_gap_1e12_per_cm2": {"r²SCAN+rVV10": [-3.27, -3.22, -3.24, -3.25, -3.24, -3.21, -2.94]}, "gap_eV": {"r²SCAN+rVV10": 4.153, "rev-vdW-DF2": 3.446, "rev-vdW-DF2 with spin–orbit coupling": 3.446, "optB86b-vdW": 3.434, "LDA": 3.29, "HSE06": 4.926}, "valence_and_conduction_edges_against_the_vacuum_above_eV": {"r²SCAN+rVV10": [-5.228, -1.074], "rev-vdW-DF2": [-5.054, -1.608], "rev-vdW-DF2 with spin–orbit coupling": [-5.054, -1.608], "optB86b-vdW": [-4.99, -1.556], "LDA": [-5.1, -1.809], "HSE06": [-5.803, -0.877]}, "their_places": {"r²SCAN+rVV10": ["K, with 100%, 0%, 0%, 0%, 0%, 0%, 0% and 0% on the layers from the bottom", "M, with 0%, 0%, 0%, 2%, 10%, 24%, 37% and 26% on the layers from the bottom"], "rev-vdW-DF2 with spin–orbit coupling": ["K, with 100%, 0%, 0%, 0%, 0%, 0%, 0% and 0% on the layers from the bottom", "M, with 0%, 0%, 0%, 2%, 7%, 21%, 38% and 32% on the layers from the bottom"], "HSE06": ["K, with 100%, 0%, 0%, 0%, 0%, 0%, 0% and 0% on the layers from the bottom", "M, with 0%, 0%, 1%, 3%, 10%, 24%, 37% and 26% on the layers from the bottom"]}, "r²SCAN+rVV10_structure": {"cell_A": [[2.1632, -1.2489, 0.0], [2.1632, 1.2489, 0.0], [0.0, 0.0, 37.0]], "fractional_positions": {"N": "0.0000 0.0000 0.1911; 0.3333 0.3333 0.2797; 0.6667 0.6667 0.3679; 0.0000 0.0000 0.4559; 0.3333 0.3333 0.5440; 0.6667 0.6667 0.6321; 0.0000 0.0000 0.7203; 0.3333 0.3333 0.8089", "B": "0.3333 0.3333 0.1911; 0.6667 0.6667 0.2797; 0.0000 0.0000 0.3679; 0.3333 0.3333 0.4560; 0.6667 0.6667 0.5440; 0.0000 0.0000 0.6321; 0.3333 0.3333 0.7203; 0.6667 0.6667 0.8089"}}, "run_times": ["r²SCAN+rVV10 relaxation in VASP, 3 runs (2 atoms): 38 to 124 s each on 8 vCPUs (AMD EPYC, Intel Xeon).", "r²SCAN+rVV10 relaxation in VASP (16 atoms): 612 s on 32 vCPUs (AMD EPYC).", "r²SCAN+rVV10 single point and bands in VASP (16 atoms): 255 s on 32 vCPUs (AMD EPYC).", "rev-vdW-DF2 relaxation in VASP, 2 runs (2 atoms): 56 to 88 s each on 8 vCPUs (AMD EPYC, Intel Xeon).", "rev-vdW-DF2 relaxation in VASP (16 atoms): 800 s on 16 vCPUs (AMD EPYC).", "rev-vdW-DF2 single point and bands in VASP (16 atoms): 194 s on 32 vCPUs (Intel Xeon).", "rev-vdW-DF2 single point and bands with spin–orbit coupling in VASP (16 atoms): 848 s on 32 vCPUs (AMD EPYC).", "optB86b-vdW relaxation in VASP, 2 runs (2 atoms): 58 to 81 s each on 8 vCPUs (AMD EPYC, Intel Xeon).", "optB86b-vdW relaxation in VASP (16 atoms): 657 s on 16 vCPUs (AMD EPYC).", "optB86b-vdW single point and bands in VASP (16 atoms): 141 s on 32 vCPUs (Intel Xeon).", "LDA relaxation in VASP, 2 runs (2 atoms): 17 to 31 s each on 8 vCPUs (AMD EPYC).", "LDA relaxation in VASP (16 atoms): 635 s on 16 vCPUs (AMD EPYC).", "LDA single point and bands in VASP (16 atoms): 83 s on 32 vCPUs (AMD EPYC).", "r²SCAN+rVV10 single points with spin in VASP (16 atoms): 846 s on 32 vCPUs (AMD EPYC).", "r²SCAN+rVV10 single points of the layers, together and alone, in VASP (16 atoms): 659 s on 32 vCPUs (AMD EPYC).", "HSE06-D3(BJ) single point in VASP (16 atoms): 651 s on 32 vCPUs (AMD EPYC)."]}